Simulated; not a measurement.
{"formula": "Ag2MgGeS4", "space_group": "I-4", "property": "Seebeck coefficient against doping and temperature", "of": {"carriers": "electrons"}, "method": {"name": "Boltzmann equation at a constant relaxation time, on HSE06's bands with spin–orbit coupling, as our own script fitted them to its levels and r²SCAN's", "program": "The DFT code and BoltzTraP2 26.3.1"}, "notes": ["BoltzTraP2 interpolated the bands from 253 k-points that symmetry leaves distinct, and misses further points near the edges by about 1 meV.", "Each mass is that of one parabolic band with as many electrons and the same conductivity or Seebeck coefficient.", "The values without an axis are for grains of all orientations side by side.", "While one sign of carrier conducts, the coefficient depends on how the relaxation time changes with energy, and not on its length. The second set of values has scattering in proportion to the density of states, which in doped crystals missed measurements by more, nearly always falling short, and sometimes had the wrong sign.", "Doping only moves the Fermi level in the static crystal's bands, which is crude at 10²¹ per cm³. Phonon drag and polarons are left out, and whether the crystal can be so doped or so heated isn't calculated.", "The remaining notes are on the crystal's structure and ground state.", "r²SCAN puts Cu's and Ag's filled d levels too high, so such a compound's gap is typically 0.6 to 1.1 eV too narrow, and can close."], "caution": "Some of these results are doubtful; see the notes after them.", "structure": {"cell": {"a": 5.754, "c": 10.812}, "sites": [["Ag", "2a", 0, 0, 0], ["Ag", "2c", 0, 0.5, 0.25], ["Mg", "2b", 0, 0, 0.5], ["Ge", "2d", 0, 0.5, 0.75], ["S", "8g", 0.217, 0.2689, 0.6314]], "relaxed_in": "r²SCAN", "starting_structure": "a calculated one, made by putting other elements into a structure from the Materials Project or the Crystallography Open Database and relaxing it with the learned potential PET-OMat"}, "values": {"net_doping_per_cm3": [1e+18, 1e+19, 1e+20, 1e+21], "seebeck_coefficient_microvolt_per_K": {"300 K": [-307, -131, -35, null], "600 K": [-398, -208, -71, null], "900 K": [-456, -263, -109, null]}, "seebeck_coefficient_with_scattering_by_density_of_states_microvolt_per_K": {"300 K": [-256, -92, -14, null], "600 K": [-343, -158, -29, null], "900 K": [-395, -203, -46, null]}, "seebeck_coefficient_by_axis_microvolt_per_K": {"a": {"300 K": [-307, -131, -35, null], "600 K": [-398, -209, -71, null], "900 K": [-456, -263, -111, null]}, "c": {"300 K": [-306, -131, -35, null], "600 K": [-398, -208, -70, null], "900 K": [-454, -261, -105, null]}}, "conductivity_over_relaxation_time_1e18_per_ohm_m_s": {"300 K": [0.12, 1.1, 9.1, null], "600 K": [0.11, 1.1, 8.8, null], "900 K": [0.1, 0.98, 8.2, null]}, "conductivity_over_relaxation_time_by_axis_1e18_per_ohm_m_s": {"a": {"300 K": [0.12, 1.1, 9.1, null], "600 K": [0.11, 1.1, 8.8, null], "900 K": [0.1, 0.99, 8.3, null]}, "c": {"300 K": [0.12, 1.1, 9.1, null], "600 K": [0.11, 1.1, 8.8, null], "900 K": [0.1, 0.98, 8.2, null]}}, "fermi_level_above_the_conduction_band_bottom_eV": {"300 K": [-0.02, 0.06, 0.29, null], "600 K": [-0.11, 0.03, 0.28, null], "900 K": [-0.22, -0.02, 0.26, null]}, "conductivity_mass_in_electron_masses": {"300 K": [0.24, 0.25, 0.31, null], "600 K": [0.26, 0.27, 0.32, null], "900 K": [0.28, 0.29, 0.34, null]}, "seebeck_mass_in_electron_masses": {"300 K": [0.23, 0.23, 0.25, null], "600 K": [0.24, 0.24, 0.26, null], "900 K": [0.25, 0.25, 0.29, null]}, "highest_power_factor_over_relaxation_time_1e10_W_per_m_K2_s": {"300 K": 1.9, "600 K": 5.2, "900 K": 13}, "doping_at_that_power_factor_per_cm3": {"300 K": 9e+18, "600 K": 3e+19, "900 K": 4e+20}, "seebeck_coefficient_at_that_power_factor_microvolt_per_K": {"300 K": -136, "600 K": -135, "900 K": -80}, "with_a_coefficient_of_at_least_100_microvolt_per_K": {"highest_power_factor_over_relaxation_time_1e10_W_per_m_K2_s": {"900 K": 9.8}, "doping_at_that_power_factor_per_cm3": {"900 K": 1e+20}, "seebeck_coefficient_at_that_power_factor_microvolt_per_K": {"900 K": -101}}, "gap_of_these_bands_eV": 2.42}, "ground_state": {"method": "r²SCAN", "program": "dft", "energy_above_hull_meV_per_atom": 3, "magnetic_order": "none"}, "notes_on_the_results": {"notes": ["The bands are r²SCAN's, corrected by a fit to HSE06's own levels at 44 k-points. Near the edges the fit misses a point that is left out of it by about 1 meV, on average.", "The bands have a gap of 2.42 eV, against a gap of 1.73 eV in r²SCAN with spin–orbit coupling.", "Within 0.3 eV of their bottom, the conduction bands have minima at Γ (one valley).", "A null Seebeck coefficient at one doping is where the Fermi level would lie over 0.5 eV beyond the gap, which wasn't calculated.", "The highest power factor is sought among the dopings of 10¹⁷ to 10²¹ per cm³ that give the coefficient the carriers' own sign, and leave the Fermi level within 0.5 eV of the gap. At 900 K it is still rising at one of those limits. At 900 K its coefficient is under 100 μV/K in size, so the carriers' own conduction of heat would leave a poor thermoelectric."], "on_the_method": {"known_error": "In our only tests with gaps over 1 eV in r²SCAN, on three oxides and TiCoSb, whose gaps reach 2.2 eV, it fell short of all 14 measured coefficients, typically by a third."}}, "run_times": {"this_property": ["r²SCAN+SOC single point with band energies, 4 runs (8 atoms, 4×4×4 k-mesh): from 16 s (bands at 39 k-points) to 41 s (bands at 169 k-points) on 16 vCPUs (AMD EPYC), summing to 96 s.", "r²SCAN+SOC single point with band energies, 2 runs (8 atoms, 4×4×4 k-mesh): 19 s (bands at 6 k-points) and 20 s (bands at 4 k-points) on 4 vCPUs (AMD EPYC).", "Gaussian-process model of a hybrid's correction to the bands, 3 runs: 2 s each on 4 vCPUs (AMD EPYC), summing to 6 s.", "HSE06+SOC single point with band energies, 2 runs (8 atoms, 3×3×3 k-mesh, light settings): 1.9 min (bands at 17 k-points) and 3.4 min (bands at 21 k-points) on 16 vCPUs (AMD EPYC).", "BoltzTraP2, band interpolation and Boltzmann transport (8 atoms, 12 bands, 253 irreducible k-points): 7 s on 4 vCPUs (AMD EPYC).", "BoltzTraP2, band interpolation and search for valleys (8 atoms, 12 bands, 253 irreducible k-points): 4 s on 4 vCPUs (AMD EPYC).", "Together these used 1.9 vCPU-hours."]}}